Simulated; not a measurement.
{"formula": "WMo3Te4S4", "space_group": "P-6m2", "property": "orbital make-up of the electronic states", "method": {"name": "r²SCAN+rVV10, with Löwdin's projections of the states", "program": "our DFT code", "known_error": "In our tests on 61 crystals, our DFT code and VASP agreed within 0.05 eV on a centre and 1 point on a share nine times in ten, but another choice of orbitals often changes a share by 10 to 60% of itself, and typically moves a centre by 0.1 eV, or by 0.3 for an early metal's d and 0.7 for a metal's p."}, "notes": ["Our DFT code projects the states on free atoms' orbitals, made orthogonal by Löwdin's method, and our own script averages over energy, so counts and shares are approximate.", "A shell's centre is the mean energy of the middle 80% of its filled states, over all its element's atoms, and its marks are the means around their 10% and 90% points. Its count includes its share of the bonds, so a formally empty shell has one too.", "Energies are from the Fermi level, and states are counted down to −17 eV. A shell may have gaps between its marks, so its centre is a mean and needn't be a level. Weight in a distant band can pull a mark far out, and the centre too.", "Densities of states are of both spins, and are converged to about 5%, except beside narrow peaks and in dips. Those at the Fermi level are averaged over about 0.1 eV, so beside a steep edge they take in its tail.", "The rest of the states lies in shells that aren't named, such as most elements' outer s, or in no orbital, as between the atoms. Most metals' empty p shells aren't projected on, so their neighbours' counts and shares take in part of that weight.", "These states are calculated without spin–orbit coupling, which would split Te 5p and W 5d."], "caution": "The crystal's structure or ground state is in some doubt; see the notes after the results.", "values": {"filled_shells": {"W 5d": {"electrons_per_atom": 4.8, "centre_eV": -4.26, "lower_mark_eV": null, "upper_mark_eV": -1.7}, "Mo 4d": {"electrons_per_atom": 5.4, "centre_eV": -2.88, "lower_mark_eV": -7.3, "upper_mark_eV": -0.7}, "Te 5s": {"electrons_per_atom": 1.8, "centre_eV": -11.42, "lower_mark_eV": -13.0, "upper_mark_eV": -6.1}, "Te 5p": {"electrons_per_atom": 4.0, "centre_eV": -3.33, "lower_mark_eV": -6.1, "upper_mark_eV": -0.8}, "S 3p": {"electrons_per_atom": 4.3, "centre_eV": -4.52, "lower_mark_eV": -6.7, "upper_mark_eV": -2.4}}, "states_at_the_fermi_level_per_eV_per_atom": 0.096, "mean_states_per_eV_per_atom_in_ranges_from_the_fermi_level": {"−1.5 to 0 eV": 0.46, "−0.3 to 0 eV": 0.29, "0 to 0.3 eV": 0.055, "0 to 1.5 eV": 0.46}, "shares_at_the_fermi_level_percent": {"Te 5p": 65, "Mo 4d": 26, "W 5d": 3, "S 3p": 2, "the rest": 4}, "states_at_the_fermi_level_per_eV_per_atom_of_its_element": {"W 5d": 0.035, "Mo 4d": 0.1, "Te 5s": 0.0, "Te 5p": 0.19, "S 3p": 0.005}}, "structure": {"cell": {"a": 3.338, "c": 26.747}, "sites": [["W", "1a", 0, 0, 0], ["Mo", "1b", 0, 0, 0.5], ["Mo", "2h", "1/3", "2/3", 0.2507], ["Te", "2g", 0, 0, 0.1806], ["Te", "2g", 0, 0, 0.3208], ["S", "2h", "1/3", "2/3", 0.0564], ["S", "2h", "1/3", "2/3", 0.4437]], "relaxed_in": "r²SCAN+rVV10", "starting_structure": "a calculated one from the Alexandria database"}, "ground_state": {"method": "r²SCAN+rVV10", "program": "our DFT code", "energy_above_hull_meV_per_atom": 87, "magnetic_order": "none"}, "notes_on_the_results": {"notes": ["Part of W 5d lies far down, among the s bands, which pull its lower mark down to −9.6 eV, so that isn't given as a value.", "Within 1.5 eV of the Fermi level the density of states, per eV and atom and averaged over about 0.1 eV, is highest (1.24) at the upper end of that range. Within 1.5 eV of the Fermi level it is lowest (0.057) at +0.15 eV.", "The remaining notes are on the crystal's structure and ground state.", "The ground state's bands, in r²SCAN+rVV10, touch or overlap only slightly, and that functional can close a real gap.", "Spin–orbit coupling takes the ground state's density of states at the Fermi level from 0.10 to 0.12 per eV per atom."]}, "run_times": {"this_property": ["Our DFT code, r²SCAN+rVV10 single point with density of states (12 atoms, 432 k-points, 1,587-point k-mesh for the density of states): 41 s on 16 vCPUs (AMD EPYC)."]}}